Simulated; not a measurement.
{"formula": "IrP3", "space_group": "Im-3", "property": "point defect", "of": {"defect": "Ge on P's site"}, "method": {"name": "DD-RSH-CAM supercell at one k-point, with the atoms held where r²SCAN left them after a search in PBEsol, and corrected for its size", "program": "VASP 6.6.1, with our DFT code for the band gap and the permittivities, and pydefect 0.10.1 for the correction", "known_error": "Four deep acceptors' levels were 0.4 to 1.2 eV deeper than measured."}, "notes": ["Charges from +1 to −1 were calculated, in a supercell of 64 atoms whose images lie 11.4 Å apart. There, at one mean-value k-point, away from Γ, VASP relaxed six defect structures with PBEsol, and then, with r²SCAN, the best at each charge that the defect held. A relaxation stops, often at its first step in the second functional, once it is predicted to gain under 4 meV more in the first or 8 meV in the second, and that gain is counted. One that runs out of steps may have up to 50 meV left. The size correction (after Kumagai and Oba) uses a static permittivity of 15.9.", "This method can miss carriers that trap themselves on low-spin Co in its oxides, so it may miss one on Ir here, and a shallow level may in truth be deep.", "Only the nearest neighbours are listed, so longer bonds may be left out.", "A shallow level's depth isn't the hybrid's own, since the model takes its mass and permittivity from the study in r²SCAN."], "caution": "Some of these results are doubtful; see the notes after them.", "structure": {"cell": {"a": 8.043}, "sites": [["Ir", "8c", 0.25, 0.25, 0.25], ["P", "24g", 0, 0.1392, 0.3542]], "relaxed_in": "r²SCAN", "starting_structure": "a calculated one from the Materials Project"}, "values": {"host_band_gap_eV": 0.51, "stable_charges": [0, -1], "transition_levels": [{"charges": "0/-1", "above_valence_band_eV": 0.0, "below_conduction_band_eV": 0.51, "kind": "shallow acceptor"}]}, "ground_state": {"method": "r²SCAN", "program": "our DFT code", "energy_above_hull_meV_per_atom": 0, "magnetic_order": "none"}, "notes_on_the_results": {"notes": ["VASP then ran DD-RSH-CAM on two of the defect's structures and on the perfect cell, with the atoms held. Those are the states that were stable in r²SCAN or might become so, and the hybrid hasn't tested any other charge. The valence-band top is the perfect cell's highest level, moved by r²SCAN's step from its k-point to the true top, and the gap of 0.5 eV is DD-RSH-CAM's by our DFT code. These values leave out spin–orbit coupling, which widens the ground state's gap by 0.06 eV. DD-RSH-CAM's share of exact exchange falls from 100% at short range to 8% at long range, which is the inverse of the crystal's electronic permittivity, and is half way between at 0.3 Å. Where a band edge is made of d levels whose shell isn't full, DD-RSH-CAM's gap can be far too wide: by 1 to 3 eV in the monoxides from MnO to NiO (Liu et al., 2020, J. Phys.: Condens. Matter 32, 015502). In our tests it is 0.7 eV too wide in TiO₂, whose shell is empty, and in LiCoO₂, whose cobalt has no moment, it is 6.5 eV where HSE06 gives 4.2.", "As the Fermi level rises through the gap, the defect's charge goes from 0 to −1. (0/−1) is shallow: no deeper state of its hole was found, and a hydrogen-like model with a calculated band mass of 0.16 free-electron masses binds it by under 0.01 eV. No positive state was found to be stable in the gap.", "Counting from the valence-band top, the study from r²SCAN's energies, in HSE06's gap of 0.7 eV, has (0/−1) shallow, under 0.01 eV from the valence-band top by a hydrogen-like model.", "At a charge of −1, it has 2 P at 2.31 to 2.41 Å and 2 Ir at 2.43 Å, where P had 2 P at 2.24 to 2.35 Å and 2 Ir at 2.35 Å.", "In DD-RSH-CAM some of the charge is in a band at a charge of 0, so that state is left out.", "These further numbers aren't settled. A state at a charge of 0 isn't counted, since some of the charge is in a band. If it is counted, then by DD-RSH-CAM's own states, at 0 and −1, (0/−1) lies 0.66 eV inside the valence band. The energy of so spread a hole depends on the cell. At its one k-point, the perfect crystal's highest filled level lies 1.04 eV below the valence-band top, and the hole gains up to 0.14 eV by exchange with itself.", "The remaining notes are on the crystal's structure and ground state.", "In r²SCAN, a gap as narrow as this crystal's is often half the real one, or less."]}, "run_times": {"this_property": ["Our DFT code, r²SCAN DFPT permittivity and Born charges with their ground state (16 atoms, 6×6×6 k-mesh, further k-points of its own for the field's response): 26 s on 16 vCPUs (AMD EPYC).", "Our DFT code, RPA@r²SCAN dielectric matrix at one q-point with its ground state (16 atoms, 2 k-points, 1,085 empty bands, 150 eV screening cutoff): 19 s on 16 vCPUs (AMD EPYC).", "Our DFT code, DD-RSH-CAM single point (16 atoms, 4×4×4 k-mesh): 25 s on 16 vCPUs (AMD EPYC).", "Our DFT code, DD-RSH-CAM's screened stand-in single point with band energies (16 atoms, 4×4×4 k-mesh, bands at 2 k-points): 47 s on 16 vCPUs (AMD EPYC).", "Our DFT code, r²SCAN single point (16 atoms, 32 k-points): 8 s on 4 vCPUs (AMD EPYC).", "Our DFT code, HSE06 single point with band energies (16 atoms, 4×4×4 k-mesh, bands at 2 k-points): 63 s on 16 vCPUs (AMD EPYC).", "Our DFT code, r²SCAN single point with band energies (16 atoms, 5×5×5 k-mesh, bands at 4 k-points): 10 s on 4 vCPUs (AMD EPYC).", "Our DFT code, r²SCAN DFPT Γ-point phonons, permittivity and Born charges with their ground state (16 atoms, 6×6×6 k-mesh, further k-points of its own for the field's response): 79 s on 16 vCPUs (AMD EPYC).", "pydefect, finite-size charge corrections, 6 runs: 2 to 3 s each on 4 vCPUs (AMD EPYC), summing to 15 s.", "Its runs, timed or not, include those on the perfect crystal, and the semilocal search for the defect's structures."]}}